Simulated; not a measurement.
{"formula": "Tl2CoCl2F2", "space_group": "C2/m", "property": "altermagnetism and spin splitting", "method": {"name": "r²SCAN+U+rVV10 (U = 2.3 eV on Co)", "program": "dft", "known_error": "Its classing of a given order agreed with a second analysis for all 137 antiferromagnets in our tests, so it is as sure as the calculated order and structure."}, "notes": ["The values leave out spin–orbit coupling.", "The remaining notes are on the crystal's structure and ground state.", "In our tests on five chlorides and bromides, the gap in r²SCAN with a U was up to 1.5 eV too narrow. We have tested no fluoride, whose gap may be several eV too narrow.", "r²SCAN+U+rVV10 can choose the wrong magnetic order, or give one to a crystal that really has none."], "structure": {"cell": {"a": 12.282, "b": 3.704, "c": 7.574, "beta": 120.29}, "sites": [["Tl", "4i", 0.1734, 0, 0.7101], ["Co", "2a", 0, 0, 0], ["Cl", "4i", 0.4498, 0, 0.7482], ["F", "4i", 0.1755, 0, 0.0575]], "relaxed_in": "r²SCAN+U+rVV10 (U = 2.3 eV on Co)", "starting_structure": "a calculated one from the Alexandria database"}, "values": {"is_altermagnet": false, "largest_spin_moment_within_a_sphere_μB": 2.55}, "ground_state": {"method": "r²SCAN+U+rVV10", "program": "dft", "energy_above_hull_meV_per_atom": 43, "magnetic_order": "antiferromagnetic"}, "notes_on_the_results": {"notes": ["In the calculated order, spins are parallel out to 6.41 Å, and opposed in all of the Co–Co pairs at 7.18 Å and in none at 7.41 Å. The real crystal's pattern can be another.", "It isn't an altermagnet, since a translation takes one spin's atoms to the other's, which makes the two spins' bands the same at every k-point. None of the orders that were searched is one."]}}